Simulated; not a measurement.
{"reaction": "CuMe → Cu + Me", "what": "Loss of Me from methylcopper as a radical, in the gas", "ligands": {"Me": "methyl"}, "about": "Each species is calculated as one uncharged molecule in vacuum, in its lowest form found, whatever its form in a real solid, liquid or vapour. Molecules are chosen to fill series, and some have never been made.", "series": ["Loss of Me from MMe as a radical, in the gas", "Loss of X from CuX as a radical, in the gas"], "method": {"program": "The DFT code, in Gaussian basis sets, with all electrons and scalar relativity (X2C).", "structures": "Shapes, conformers and spins were searched with the learned potential OrbMol-v2. The lowest few of each spin were then relaxed in PBE0-D3(BJ), which also gave the harmonic vibrations. That used x2c-TZVPPall on C and H, and the energies' basis on other atoms.", "energies": "Single points on those structures, each with a search for lower electronic states, in x2c-TZVPPall (quadruple zeta from K on) with added diffuse functions, and with no counterpoise correction. Open shells are unrestricted, and so is a singlet where that lowers it. Each species has the spin that is lowest in ωB97M-V, which is the main method. ωB97M(2) is a double hybrid. Its second-order term can fail badly for a partly filled d shell, above all in the first row.", "CCSD(T)": "On restricted Hartree–Fock orbitals, in x2c-TZVPPall, plus MP2's change on going to x2c-QZVPPall with added diffuse functions. Hf to Hg instead have cc-pwCVTZ-PP and cc-pwCVQZ-PP, with core potentials. The valence is correlated, with any shells just under it, and the rest is frozen. It isn't extrapolated to a complete basis. Where CCSD(T)'s reference wasn't Hartree–Fock's lowest determinant, both runs of MP2 kept that reference, by maximum overlap. ", "thermal_terms": "An ideal gas at 1 bar, of rigid rotors with PBE0-D3(BJ)'s unscaled harmonic vibrations. The entropy of modes under about 100 cm⁻¹ is damped by Grimme's formula. Only one conformer counts, so entropies and free energies of floppy molecules are rough. All the methods share these terms, and the spin–orbit shift.", "charges_and_bond_orders": "Intrinsic charges and spin populations come from the DFT code's own form of intrinsic atomic orbitals, and bond orders are Wiberg–Mayer indices in similar orbitals.", "spin_orbit_coupling": "Only degenerate radicals' first-order lowering is counted, from their PBE0 orbitals, or for a free atom from the DFT code's built-in PBE atom."}, "check_against_measurements": "On 30 measured transition metals' bond enthalpies (nearly all to F, Cl or methyl, and none of them to Zr or Hf), ωB97M-V is off by a mean of 18 kJ/mol (4.8%), and passes the marks that were set beforehand. Its changes between like molecules are 23% off, and 47 of the 49 clear ones have the right sign. The other methods' mean errors are PBE0-D3(BJ) 3.7%, r²SCAN-D4 6.2%, ωB97M(2) 5.3%, CCSD(T) 3.8% on 25. CCSD(T)'s leaves out 1 case with a free Cu atom or opposed spins, withheld by a rule made after this check showed that such values can be far off.", "check_of_the_search": "Of 139 random reactions that were searched again, with 2.5 times the effort and other random starts, 0 of 263 species and 2 of 32 saddles came out over 4 kJ/mol lower. The largest fall in a barrier was 41 kJ/mol (13%). The reaction enthalpies moved by a mean of 0.1 kJ/mol (0.04%). That leaves out 1 whose repeat hadn't ended.", "doubts": ["Some of these results are doubtful; see the notes after them."], "products_less_reactants": {"enthalpy_at_298_K_kJ_per_mol": {"ωB97M-V": 243.4, "PBE0-D3(BJ)": 229.2, "r²SCAN-D4": 242.7, "ωB97M(2)": 248.8, "CCSD(T)": 246.7}, "agreement": "The 5 values agree on its sign. They span 20 kJ/mol, or 8% of ωB97M-V's.", "its_parts_kJ_per_mol": {"ωB97M-V electronic energy": 250.8, "spin–orbit shift": 0.0, "PBE0-D3(BJ) zero-point energy": -12.9, "heating to 298 K": 5.5}, "PBE0-D3(BJ)_entropy_at_298_K_J_per_mol_K": 116, "ωB97M-V_Gibbs_energy_at_1_bar_kJ_per_mol": {"298 K": 209, "500 K": 185, "700 K": 161}, "D3(BJ)_dispersion's_part_of_PBE0's_value_kJ_per_mol": 3.2}, "the_broken_bond_in_PBE0-D3(BJ)": {"ligand": "Me", "distances_Å": {"Cu–C": 1.876}, "bond_order": 0.94, "relaxed_force_constant_N_per_m": 216, "ligand's_intrinsic_charge_e": -0.33, "ligand's_Bader_charge_e": -0.24, "electronic_energy_to_part_the_unrelaxed_fragments_kJ_per_mol": 263, "their_relaxation_afterwards_kJ_per_mol": {"the rest": 0, "the ligand": -27}}, "ceilings_on_the_rate": {"method": "A rough ceiling, as no path was searched: the equilibrium constant, times the rate at which the two products would rejoin if every collision of hard spheres 5 Å across did so, and at most kT/h. A barrier to rejoining, a change of spin or the need to line up makes the real rate lower, perhaps by powers of ten. It's the forward rate alone, in the high-pressure limit, so a small molecule at a reactor's pressure can be far slower, and a surface far faster. The rates aren't checked against measurements, and an error of 10 kJ/mol changes one 8-fold at 300 °C. The methods share their entropies, whose error can be tenfold too, and isn't in the spread.", "200 °C": {"log10_of_the_rate_per_s": {"ωB97M-V": -10.7, "PBE0-D3(BJ)": -9.2, "r²SCAN-D4": -10.7, "ωB97M(2)": -11.3, "CCSD(T)": -11.1}, "spread_across_methods_in_powers_of_ten": 2.2, "in_ωB97M-V": {"set_by": "the products' parting", "ΔH_kJ_per_mol": 245, "log10_of_the_prefactor_of_exp(−ΔH/RT)_per_s": 16.3}}, "300 °C": {"log10_of_the_rate_per_s": {"ωB97M-V": -6.1, "PBE0-D3(BJ)": -4.8, "r²SCAN-D4": -6.0, "ωB97M(2)": -6.5, "CCSD(T)": -6.3}, "spread_across_methods_in_powers_of_ten": 1.8, "in_ωB97M-V": {"set_by": "the products' parting", "ΔH_kJ_per_mol": 245, "log10_of_the_prefactor_of_exp(−ΔH/RT)_per_s": 16.3}}, "400 °C": {"log10_of_the_rate_per_s": {"ωB97M-V": -2.8, "PBE0-D3(BJ)": -1.7, "r²SCAN-D4": -2.7, "ωB97M(2)": -3.2, "CCSD(T)": -3.0}, "spread_across_methods_in_powers_of_ten": 1.5, "in_ωB97M-V": {"set_by": "the products' parting", "ΔH_kJ_per_mol": 246, "log10_of_the_prefactor_of_exp(−ΔH/RT)_per_s": 16.3}}}, "species": [{"species": "CuMe", "name": "methylcopper", "formula": "CH3Cu", "spin": "singlet", "spins_tried": ["singlet", "triplet"], "starts_relaxed": {"by the learned potential": 22, "by DFT, until clearly higher": 10}, "in_PBE0-D3(BJ)": {"bonds_to_the_centre": [{"ligand": "Me", "count": 1, "distances_Å": {"Cu–C": 1.876}, "bond_order": 0.94, "relaxed_force_constant_N_per_m": 216, "ligand's_intrinsic_charge_e": -0.33}], "centre's_charge_e": {"intrinsic": 0.33, "Bader": 0.24}, "dipole_moment_D": 1.86, "highest_filled_level_eV": -6.29, "orbital_gap_eV": 4.52, "zero_point_energy_kJ_per_mol": 91.1, "entropy_at_298_K_J_per_mol_K": 245, "strongest_harmonic_infrared_bands_[cm⁻¹,km/mol]": [[556, 5], [673, 106], [1129, 28], [3045, 20], [3146, 9]], "atoms_Å": "Cu 0.000 0.000 0.000; C 0.761 -0.496 1.642; H 0.787 -1.585 1.703; H 1.773 -0.093 1.697; H 0.151 -0.090 2.450"}}, {"species": "Cu", "name": "copper atom", "formula": "Cu", "spin": "doublet", "⟨S²⟩_in_ωB97M-V": 0.75, "in_PBE0-D3(BJ)": {"centre's_intrinsic_spin_population": 1.0, "dipole_moment_D": 0.0, "highest_filled_level_eV": -5.53, "orbital_gap_eV": 2.73, "zero_point_energy_kJ_per_mol": 0.0, "entropy_at_298_K_J_per_mol_K": 166, "atoms_Å": "Cu 0.000 0.000 0.000"}}, {"species": "Me", "name": "methyl radical", "formula": "CH3", "smiles": "[CH3]", "spin": "doublet", "⟨S²⟩_in_ωB97M-V": 0.753}], "notes_on_the_results": {"doubts": ["The DFT code warned of Cu in CCSD(T) (reference not lowest), so that method's value is less sure."]}, "run_times": ["search over shapes, conformers and spins, with the learned potential OrbMol-v2, 2 runs (4 to 5 atoms): 14 to 26 s each on 4 vCPUs (AMD EPYC).", "PBE0-D3(BJ) relaxations and vibrations, in the DFT code, 3 runs (1 to 5 atoms): 14 to 117 s each on 4 vCPUs (AMD EPYC, Intel Xeon).", "single points in four functionals, with PBE0's charges and bond orders, in the DFT code, 3 runs (1 to 5 atoms): 15 to 57 s each on 4 vCPUs (AMD EPYC).", "CCSD(T) in a triple-zeta basis, and MP2 in a quadruple-zeta one, in the DFT code, 4 runs (1 to 5 atoms): 4 to 10 s each on 4 vCPUs (AMD EPYC).", "PBE0-D3(BJ) single points of the two unrelaxed fragments, in the DFT code (1 atoms): 4 s on 4 vCPUs (AMD EPYC)."]}